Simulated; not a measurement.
{"formula": "Zr2PtSi2", "space_group": "C2/m", "property": "relaxed structure and formation energy", "method": {"name": "r²SCAN", "program": "dft", "known_error": "On alloys and other crystals with few anions or none in our tests, it missed measured formation enthalpies by 0.05 eV per atom and volumes by 1.5% on average. Its competing phases and elements may have used any of our builds. Put on one zero, their energies agreed within 0.13 meV per atom in nine of ten, but about one magnetic run in fifty ended in another state."}, "notes": ["A learned potential took the relaxation's first steps, and DFT finished it. No distortion of lower symmetry was looked for, except any that an order of spins or orbitals brings, so the crystal may be unstable against one.", "The values with spin–orbit coupling rest on a further run, with no atom moved. All the others leave it out.", "The hull is built from a list of measured and predicted phases of these elements, in the same method. Most of those were relaxed by a learned potential and then loosely by DFT, which in a few left the potential's cell as it was.", "In our tests the cohesive energies of 22 transition metals missed by 0.4 eV per atom on average, and a compound carries its elements' errors in proportion.", "The states at the Fermi level are averaged over about 0.1 eV.", "A label such as Zr1 counts that element's sites, in the structure's order.", "The formation energy is relative to ω-Zr (lower in r²SCAN than its usual form), fcc Pt and diamond Si."], "structure": {"cell": {"a": 10.202, "b": 3.968, "c": 9.568, "beta": 117.95}, "sites": [["Zr", "4i", 0.0111, 0, 0.1837], ["Zr", "4i", 0.1893, 0, 0.602], ["Pt", "4i", 0.2835, 0, 0.1451], ["Si", "4i", 0.3681, 0, 0.9359], ["Si", "4i", 0.4739, 0, 0.612]], "relaxed_in": "r²SCAN", "before_relaxation": {"source": "a calculated one from the Alexandria database", "space_group": "C2/m", "cell": {"a": 10.249, "b": 3.983, "c": 9.587, "beta": 117.89}, "sites": [["Zr", "4i", 0.0117, 0, 0.1842], ["Zr", "4i", 0.1893, 0, 0.6021], ["Pt", "4i", 0.2837, 0, 0.1448], ["Si", "4i", 0.3686, 0, 0.9356], ["Si", "4i", 0.4727, 0, 0.6114]]}}, "values": {"formation_energy_eV_per_atom": -1.093, "energy_above_hull_meV_per_atom": 40, "cohesive_energy_eV_per_atom": 6.37, "band_gap_eV": 0.0, "states_at_fermi_level_per_eV_per_atom": 0.46, "unenhanced_sommerfeld_coefficient_mJ_per_K2_per_mol_of_atoms": 1.08, "density_g_per_cm3": 8.42, "volume_Å3_per_atom": 17.11, "magnetic_order": "none", "formation_energy_with_spin_orbit_eV_per_atom": -1.088, "band_gap_with_spin_orbit_eV": 0.0, "states_at_fermi_level_with_spin_orbit_per_eV_per_atom": 0.47, "dimensions_of_bonding": 3, "is_polar": false, "nearest_neighbours_Å": {"Si–Si": 2.38, "Pt–Si": 2.41, "Zr–Si": 2.74}, "neighbours": {"Zr1": "6 Si (2 at 2.74, 2 at 2.84 and 2 at 2.91 Å), 4 Pt (2 at 2.94, 1 at 2.97 and 1 at 3.17 Å) and 5 Zr (3 at 3.41, 1 at 3.51 and 1 at 3.54 Å) [1 more Si at 3.48 Å]", "Zr2": "6 Si at 2.78 to 3.00 Å, 2 Pt at 3.04 Å and 7 Zr at 3.40 to 3.54 Å", "Pt": "4 Si (2 at 2.41, 1 at 2.48 and 1 at 2.52 Å) and 6 Zr at 2.94 to 3.17 Å", "Si1": "1 Si at 2.38 Å, 3 Pt (2 at 2.41 and 1 at 2.52 Å) and 5 Zr (3 at 2.84 and 2 at 2.91 Å)", "Si2": "1 Si at 2.44 Å, 1 Pt at 2.48 Å and 7 Zr at 2.74 to 3.00 Å"}, "shortest_distances_of_other_pairs_Å": {"Pt–Pt": 3.21}, "lowest_mixture_of_other_formulas": [{"formula": "ZrPtSi", "space_group": "Pnma", "share_of_atoms": 0.6, "formation_energy_eV_per_atom": -1.236, "structure_is_from": "the Materials Project"}, {"formula": "ZrSi", "space_group": "Cmcm", "share_of_atoms": 0.4, "formation_energy_eV_per_atom": -0.98, "structure_is_from": "the Materials Project"}], "energy_above_that_mixture_meV_per_atom": 40}, "notes_on_the_results": {"notes": ["Another structure of this formula, one from Alexandria in space group Immm, lies 6 meV per atom below the crystal. That structure has a formation energy of −1.100 eV per atom and 16.9 Å³ per atom, and is listed with 5 atoms in its primitive cell. On its own mesh of k-points, that structure's gap is zero in r²SCAN.", "No lower state came from starting with parallel or opposed spins."]}, "run_times": {"relaxation_and_ground_state": ["The learned potential PET-MAD, first guess at the structure, which DFT may not use (10 atoms): 14 s on 4 vCPUs (AMD EPYC).", "r²SCAN single point, 3 runs (10 atoms): from 14 s to 19 s (both of those: 240 k-points, light settings) on 4 vCPUs (Intel Xeon), summing to 48 s.", "r²SCAN single point, 9 runs: from 7 s (10 atoms, 240 k-points, spin-polarised, light settings) to 17 s (20 atoms, 120 k-points, spin-polarised, light settings) on 16 vCPUs, summing to 1.8 min.", "r²SCAN relaxation (10 atoms, 240 k-points, 8 steps): 16 s on 16 vCPUs (AMD EPYC).", "r²SCAN single point with band energies (10 atoms, 288 k-points, bands at 346 k-points): 11 s on 16 vCPUs (AMD EPYC).", "r²SCAN single point with density of states (10 atoms, 135 k-points, 1,080-point k-mesh for the density of states): 9 s on 16 vCPUs (AMD EPYC).", "r²SCAN+SOC single point with density of states (10 atoms, 135 k-points, 1,080-point k-mesh for the density of states): 35 s on 16 vCPUs (AMD EPYC).", "Together these used 52 vCPU-minutes."]}}